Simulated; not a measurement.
{"formula": "BaTa2O6", "space_group": "P-31m", "property": "point defect", "of": {"defect": "Dy on Ba's site"}, "method": {"name": "r²SCAN supercell at one k-point, searched from several starting structures in PBEsol, corrected for its size, and set against HSE06's band edges, with the 4f electrons of Dy held in the core, as many as Dy³⁺ has", "program": "VASP 6.6.1, with our DFT code for the band edges and the permittivity, and pydefect 0.10.1 for the correction", "known_error": "This sort of defect wasn't checked systematically, but donors' levels deeper than 0.1 eV were 0.4 eV from measured ones on average, and anion vacancies' 0.6 eV; any level at which the 4f shell of Dy gains or loses an electron is missing, and so is any charge that needs one; formation energies were 0.5 eV off for Schottky and Frenkel pairs, nearly all in halides, and a like calculation of neutral oxygen vacancies was 0.8 eV off."}, "notes": ["Charges from +1 to −3 were calculated, in a supercell of 72 atoms whose images lie 10.7 Å apart. There, at one mean-value k-point, away from Γ, VASP relaxed 20 defect structures with PBEsol, and then, with r²SCAN, the best at each charge that the defect held. A relaxation stops, often at its first step in the second functional, once it is predicted to gain under 4 meV more in the first or 8 meV in the second, and that gain is counted. One that runs out of steps may have up to 50 meV left. The size correction (after Kumagai and Oba) uses a static permittivity of 9.5 to 18.3 by axis.", "The 4f electrons of Dy are held in the core, so any band edge, level or trapping that they would bring is left out.", "The remaining notes are on the crystal's structure and ground state.", "In a wide-gap oxide of Ti, V, Nb, Ta, Mo or W, the gap in r²SCAN is typically 0 to 15% below the measured edge of absorption, by our tests."], "caution": "Some of these results are doubtful; see the notes after them.", "values": {"host_band_gap_eV": 5.93, "stable_charges": [1, 0, -1, -3], "transition_levels": [{"charges": "+1/0", "above_valence_band_eV": 4.38, "below_conduction_band_eV": 1.56, "kind": "electron localised at the defect"}, {"charges": "0/-1", "above_valence_band_eV": null, "below_conduction_band_eV": null}, {"charges": "-1/-3", "above_valence_band_eV": 4.85, "below_conduction_band_eV": 1.08}], "formation_energy_with_fermi_level_at_valence_band_top_eV": {"+1": -2.25, "0": 2.12, "-1": 6.96, "-2": 11.99, "-3": 16.66}, "formation_energy_with_fermi_level_in_mid_gap_eV": 0.71, "growth_for_these_energies": {"favours_the_defect": "most", "chemical_potentials_from_elements_at_0_K_eV": {"Dy": -4.48, "Ba": -3.53}, "in_equilibrium_with": ["solid BaTa₄O₁₁ (structure by analogy)", "solid Ba₂Ta₁₅O₃₂ from the Materials Project", "solid DyTaO₄ from the Materials Project"]}, "unpaired_electrons_outside_4f_shells": {"+1": 0, "0": 1, "-1": 0, "-3": 0}, "capture_of_a_carrier": {"charge_before": 0, "captures": "hole", "zero_phonon_line_eV": 4.38, "relaxation_energy_eV": 1.37, "mean_phonon_energy_meV": 57, "huang_rhys_factor": null, "classical_barrier_to_nonradiative_capture_eV": 1.65, "emission_peak_if_radiative_eV": 3.01, "emission_width_at_300_K_eV": 0.74}}, "structure": {"cell": {"a": 5.351, "c": 5.679}, "sites": [["Ba", "1a", 0, 0, 0], ["Ta", "2d", "1/3", "2/3", 0.5], ["O", "6k", 0.3953, 0, 0.303]], "relaxed_in": "r²SCAN", "starting_structure": "a calculated one from the Alexandria database"}, "ground_state": {"method": "r²SCAN", "program": "our DFT code", "energy_above_hull_meV_per_atom": 17, "magnetic_order": "none"}, "notes_on_the_results": {"notes": ["Aligned by the mean electrostatic potential, HSE06's valence-band top lies 0.71 eV below r²SCAN's, and its conduction-band bottom 0.39 eV above r²SCAN's, whose gap is 4.84 eV with the supercell's settings. These values leave out spin–orbit coupling, which narrows the ground state's gap by 0.05 eV. Unless it is said below, a deep level stays put while those edges move, so its depth changes by that edge's shift.", "At the level (+1/0) the electron is localised on a pair of Ta that were 3.06 Å apart. Its energy is taken from the orbital that it fills, in the distorted cell with that orbital empty, since r²SCAN would spread it out, and moves with the conduction-band bottom from r²SCAN to HSE06. The level (0/−1) isn't settled, since if the localised electron comes out too deep, it comes out too near the conduction band. The crossing (+1/−1) doesn't depend on that, and lies 4.60 eV above the valence-band top. The level (−1/−3) takes more than one electron at once (negative U), and there the charge −2 lies 0.18 eV higher.", "At a charge of +1, it has 4 O at 2.23 to 2.33 Å, where Ba had 6 O at 2.73 Å (of which 3 O are now 3.12 to 3.20 Å away), and lies 0.9 Å off the site. At a charge of −1, it has 5 O at 2.22 to 2.48 Å, where Ba had 6 O at 2.73 Å (of which 2 O are now 3.25 Å away), and lies 0.8 Å off the site, and one O atom has moved 0.9 Å towards the defect's site. At a charge of −3, it has 6 O at 2.26 to 2.83 Å, where Ba had 6 O at 2.73 Å, and lies 0.3 Å off the site. At a charge of 0 the defect has the localised electron. It is shared by two Ta, which close from 3.06 to 2.85 Å and hold 35% of its orbital each. Farther out, one Dy at 4.86 Å moves most, by 0.92 Å inwards.", "At a charge of 0 the defect can capture a hole from the valence-band top, which frees 4.38 eV. The atoms then move, by 13.1 amu^½ Å in mass-weighted distance, and give 1.37 eV to phonons, so the emission peaks at 3.01 eV. Of that relaxation, 0.29 eV is the correction for the cell's size, mostly for the ions' polarisation beyond it. The motion and its forces are only those within the cell. By the forces that set off that motion, the phonons' mean energy is 57 meV, and so the Huang–Rhys factor is 24. That makes the band 0.66 eV wide at half its height in the cold, and 0.74 eV at 300 K. The two states' parabolas cross 1.7 eV up, which is the classical barrier to capture without light. Any error in HSE06's gap passes into these energies. Stiff modes rule the phonons' mean energy, and far softer ones the atoms' motion, so that Huang–Rhys factor can't be trusted. This isn't the light of a transition within Dy's own d or f shells, which wasn't calculated. The hole is taken from its band's edge, though by this method it first traps itself in this crystal, by 0.75 eV, which would lower the zero-phonon line by as much. In our tests in GaN, this method's emission peaks were 0.15 to 0.9 eV too low.", "By this method an electron also traps itself in the perfect crystal, by 0.99 eV, so no more than the rest of its depth binds it to the defect.", "These numbers aren't settled, and are only for information. Counted from the valence-band top, the runs put the level (0/−1) at 4.83 eV.", "O₂ is taken as no richer than at 1000 K and 1 bar, and all else is at 0 K. With the Fermi level less than 2.25 eV above the valence-band top, or less than 0.38 eV below the conduction-band bottom, its energy is below zero, so it would form until it had pushed the Fermi level back.", "By this method, the last electron at a charge of −3 is bound hardly more deeply, if at all, than one that traps itself in the perfect crystal, which gains 0.99 eV with its self-interaction avoided. So it may belong or pass to the host, and that charge may not be stable. The charge 0 is stable by only 0.23 eV, which is within this method's error, so it may not be stable at all. Only the nearest neighbours are listed, so longer bonds may be left out. In such a compound of Ta, HSE06's gap may be too wide as well as too narrow, and the levels' depths err with it. The edges' error also passes into the formation energies of charged states, and of those with a shallow or localised carrier.", "The remaining notes are on the crystal's structure and ground state.", "The crystal lies 17 meV per atom above another structure of this formula, one built by analogy with a form of BaNb₂O₆, in space group Pbam."]}, "run_times": {"this_property": ["Our DFT code, r²SCAN single point (9 atoms, 81 k-points): 4 s on 4 vCPUs (AMD EPYC 9R45).", "Our DFT code, HSE06 single point with band energies (9 atoms, 4×4×4 k-mesh, bands at 5 k-points): 67 s on 16 vCPUs (Intel Xeon).", "Our DFT code, r²SCAN single point with band energies (9 atoms, 180 k-points, bands at 4 k-points): 8 s on 4 vCPUs (Intel Xeon 6975P-C).", "Our DFT code, r²SCAN DFPT Γ-point phonons, permittivity and Born charges with their ground state (9 atoms, 81 k-points, further k-points of its own for the field's response): 13 s on 16 vCPUs (AMD EPYC).", "pydefect, finite-size charge corrections, 29 runs: 2 to 4 s each on 4 vCPUs, summing to 90 s.", "Its runs, timed or not, include those on the perfect crystal, and any on an element, but not those behind its hull of competing phases."]}}